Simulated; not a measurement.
{"formula": "Sr2DyNbO6", "space_group": "P2_1/c", "property": "vacancy", "of": {"defect": "Nb vacancy", "charge": 0}, "method": {"name": "r²SCAN supercell, relaxed in a fixed cell", "program": "our DFT code", "known_error": "In 25 pure metals the vacancy's energy was 0.3 eV from the measured one on average and up to 1.1 eV off, and five vacancies other than O's in compounds with a gap were 0.2 to 1.1 eV too low; no alloy or metallic compound was checked, and of magnetic compounds only two oxides, whose O vacancies were 0.3 and 0.9 eV too high."}, "notes": ["It is in a supercell of 80 atoms that repeats every 11.6 Å.", "The 4f electrons of Dy are held in the core, so a vacancy's electrons or holes can't change their number here. If they do in the real crystal, the vacancy takes less energy.", "In the compound the chemical potential of Nb is at most its element's, and wherever it is lower, the vacancy costs less by as much.", "Only the neutral defect was calculated, though in a crystal with a gap a charged one may cost less.", "The remaining notes are on the crystal's structure and ground state.", "Dy is calculated as trivalent, with its 4f electrons held in the core, so their moment and levels are left out. Its PAW file is pslibrary's, regenerated with an added f projector that was set by agreement with VASP.", "The gap in r²SCAN is usually too narrow, but the 4f levels that are left out, above all Pr's and Tb's, can really lie inside a wide gap, and make the real one narrower still."], "caution": "Some of these results are doubtful; see the notes after them.", "values": {"formation_energy_with_its_atom_put_in_its_element_eV": 16.8, "the_same_with_no_atom_moved_eV": 19.2, "element_as": "bcc Nb (space group Im-3m)", "change_of_net_moment_without_4f_moments_muB": 1.0, "is_lower_by_another_search": true}, "structure": {"cell": {"a": 5.806, "b": 5.887, "c": 10.067, "beta": 125.01}, "sites": [["Sr", "4e", 0.2583, 0.0375, 0.7496], ["Dy", "2a", 0, 0, 0], ["Nb", "2d", 0.5, 0, 0.5], ["O", "4e", 0.1837, 0.0243, 0.2654], ["O", "4e", 0.2676, 0.6968, 0.0416], ["O", "4e", 0.351, 0.2253, 0.0453]], "relaxed_in": "r²SCAN", "starting_structure": "a calculated one from the Open Quantum Materials Database"}, "ground_state": {"method": "r²SCAN", "program": "our DFT code", "energy_above_hull_meV_per_atom": 0, "magnetic_order_without_4f_moments": "none"}, "notes_on_the_results": {"notes": ["Relaxing moves the nearest atoms: 6 O by between 0.09 Å inwards and 0.33 Å outwards. That counts only the distance from the site, and the whole move is up to 1.17 Å. The distances that shorten by 0.4 Å or more, to under 3.6 Å, are 1 Dy–Sr from 3.78 to 3.35 Å, 2 O–Sr from 2.92 to 2.48 Å, 2 O–Sr from 3.54 to 2.62 Å, 1 O–O from 2.81 to 1.34 Å, 2 O–Sr from 3.35 to 2.69 Å, 1 O–Sr from 3.35 to 2.82 Å and 4 more, which may include new bonds. One further Sr atom moves by 0.6 Å.", "The crystal's gap in r²SCAN is 3.83 eV, and the vacancy leaves 10.0 electrons in it, about 0.5 eV above the valence band (from 0.3 to 0.8 eV in this cell), and 1.0 empty states in it, about 1.5 eV above the valence band. Further filled levels lie up to about 0.3 eV above the valence band.", "Many real oxides, nitrides and halides trap a hole on one or two anions beside a cation's vacancy, and a functional without exact exchange tends to spread it. So such a vacancy's empty levels may lie much deeper in the gap, and nothing here shows that it is a shallow acceptor.", "A learned potential (PET-OMat) gave DFT its first guess. It also pushed the atoms around this vacancy to look for other minima, and the lowest that it reached in that way led DFT to the form that counts. Such a search can miss a still lower one. Six further starting structures for DFT had a new bond or two between the vacancy's anions. Those gave no clearly lower form. Also relaxed: the same site from a starting structure with bonded anions, 0.30 eV higher (its largest move is O's 1.25 Å, its shortest new contact is O–O at 1.34 Å and its highest filled level lies about 0.9 eV above the valence band); the same site from a starting structure with bonded anions, 0.39 eV higher (its largest move is O's 1.74 Å, its shortest new contact is O–O at 1.37 Å and its highest filled level lies about 0.8 eV above the valence band); the same site from a starting structure with bonded anions, 0.48 eV higher (its largest move is O's 1.80 Å, its shortest new contact is O–O at 1.44 Å and its highest filled level lies about 0.8 eV above the valence band); the same site from a starting structure with bonded anions, 0.55 eV higher; the same site from a starting structure with bonded anions, 0.70 eV higher; the same site from the undistorted crystal, 1.72 eV higher.", "Our separate study of its charges, by VASP in the same functional, gave the neutral vacancy 16.27 eV against its element. So a lower form may have been missed here, though that study's supercell and single k-point may account for a few tenths of an eV."]}, "run_times": {"this_property": ["The learned potential PET-OMat, relaxations of a supercell with a vacancy (79 atoms, 1 defect position): 59 s on 16 vCPUs (Intel Xeon).", "Our DFT code, r²SCAN relaxation in a fixed cell, 17 runs (6 k-points): from 47 s (80 atoms, 6 steps) to 3.5 min (79 atoms, spin-polarised, 15 steps) on 16 vCPUs, summing to 29 min.", "Our DFT code, r²SCAN single point, 18 runs (79 atoms, spin-polarised): from 28 s (6 k-points) to 1.7 min (16 k-points) on 16 vCPUs (AMD EPYC), summing to 18 min.", "Our DFT code, r²SCAN single point, 2 runs (20 atoms): 16 s (24 k-points) and 25 s (64 k-points) on 4 vCPUs (AMD EPYC).", "Together these used 13 vCPU-hours.", "Its runs, timed or not, include those on the perfect crystal, but not any shared ones behind its element's energy."]}}